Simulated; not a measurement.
{"formula": "TlUOsO6", "space_group": "Imma", "property": "magnetic ground state among collinear orders", "method": {"name": "r²SCAN", "program": "dft", "known_error": "On insulators without a U in our tests, it told rightly whether a magnet has a net moment or is an antiferromagnet in 124 of 135, missed measured ordered moments by 0.4 μB on average, and gave an order to 9 of 22 that really have none. Its competing phases and elements may have used any of our builds. Put on one zero, their energies agreed within 0.13 meV per atom in nine of ten, but about one magnetic run in fifty ended in another state."}, "notes": ["The moments are spins alone, and a site's is that within a sphere whose radius is about 0.4 of its atom's shortest bond. That holds only a third to three quarters of a 4d or 5d ion's spin.", "A label such as O3 counts that element's sites, in the structure's order.", "The values with spin–orbit coupling rest on a further run, with no atom moved and the spins started along c. All the others leave it out.", "The ground state's band edges weren't searched for again with spin–orbit coupling, so its gap with that may be too wide. The ground state's two gaps alone don't show whether spin–orbit coupling has inverted the bands.", "With spin–orbit coupling a gap in r²SCAN is usually too narrow, unless the bands are inverted, so it needn't be nearer the real one than the gap without.", "The magnetic orders were compared without spin–orbit coupling, which is strong on Os, and can change which is lowest."], "caution": "Some of these results are doubtful; see the notes after them.", "values": {"magnetic_order": "antiferromagnetic", "kind_of_order_is_decided_in_this_method": true, "net_moment_μB_per_formula_unit": 0.0, "site_moments_μB": {"Os": [1.01, -1.01], "O3": [0.06, -0.06]}, "with_spin_orbit": {"sizes_of_spin_moments_μB": {"Os": 0.95}}, "without_it_on_the_same_k_points": {"sizes_of_spin_moments_μB": {"Os": 1.01}}, "list_of_orders": [{"order": "the ground state's order (spins opposed in all of the Os–Os pairs at 3.64 Å and half at 6.59 Å)", "energy_meV_per_magnetic_atom": -215}, {"order": "spins opposed in all of the Os–Os pairs at 3.64 Å and all at 6.59 Å", "energy_meV_per_magnetic_atom": -213}, {"order": "spins opposed in all of the Os–Os pairs at 3.64 Å and none at 6.59 Å", "energy_meV_per_magnetic_atom": -211}, {"order": "spins opposed in half of the Os–Os pairs at 3.64 Å and half at 6.59 Å", "energy_meV_per_magnetic_atom": -91}, {"order": "parallel spins (0.7 μB on Os)", "energy_meV_per_magnetic_atom": 0}]}, "structure": {"cell": {"a": 7.283, "b": 7.848, "c": 10.587}, "sites": [["Tl", "4e", 0, 0.25, 0.5571], ["U", "4a", 0, 0, 0], ["Os", "4c", 0.25, 0.25, 0.25], ["O", "4e", 0, 0.25, 0.2956], ["O", "4e", 0, 0.25, 0.9277], ["O", "16j", 0.207, 0.0761, 0.1221]], "relaxed_in": "r²SCAN", "starting_structure": "a calculated one from the Alexandria database"}, "ground_state": {"method": "r²SCAN", "program": "dft", "energy_above_hull_meV_per_atom": 34}, "notes_on_the_results": {"notes": ["By their coarse meshes of k-points, the list's energies can be several meV off.", "The crystal's relaxation moved far from the starting structure.", "Spins are opposed in all of the Os–Os pairs at 3.64 Å. The pairs that O bridges at over 140° are Os–O–Os at 3.64 Å (150°), all opposed.", "This is the lowest state found from 18 collinear starts. The list's distances and energies, per Os, are from rougher runs with fewer k-points, on one structure close to the final one. With the two compared states relaxed and with the full k-points, this state lies 193 meV per Os below parallel spins. The list leaves out further states, from −11.1 up. In the list, the state at 0 is a metal.", "In its magnetic order, a distortion shifts atoms by up to 0.02 Å, which is averaged out in the structure that is given.", "Without a U, the gap in r²SCAN of a compound with moments on an open d shell can be several times too narrow."]}}